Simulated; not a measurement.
{"formula": "NiRuZnGa", "space_group": "Pmmm", "property": "electric field gradients and quadrupole couplings", "method": {"name": "r²SCAN", "program": "our DFT code", "known_error": "In our tests on 74 crystals, 83 quadrupole couplings of various elements lay typically 10% from the measured ones, and within 25% four times in five, though small ones can be far off."}, "notes": ["The gradients are for atoms at rest. Vzz is the tensor's principal value of largest size. A coupling is the size of eQVzz/h, for the isotope's tabulated quadrupole moment Q (Stone, IAEA, INDC(NDS)-0833, 2021).", "The gradient at Ni is less sure than the known error says. In our repeats of gradients over 0.3 × 10²¹ V/m² that passed our other checks, our DFT code's and VASP's sizes differed by over a quarter at 17 of 48 sites of Ni and 12 of 44 of Ir, against 4% of all others."], "caution": "Some of these results are doubtful; see the notes after them.", "values": {"sites": {"Ni": {"Vzz_1e21_V_per_m2": -1.92, "asymmetry": 0.18, "isotope": "61Ni", "quadrupole_coupling_size_MHz": 7.5, "highest_NQR_line_MHz": 3.77}, "Ru": {"Vzz_1e21_V_per_m2": 2.01, "asymmetry": 0.02, "isotope": "101Ru", "quadrupole_coupling_size_MHz": 22.4, "highest_NQR_line_MHz": 6.72}, "Zn": {"Vzz_1e21_V_per_m2": 4.12, "asymmetry": 0.07, "isotope": "67Zn", "quadrupole_coupling_size_MHz": 12.2, "highest_NQR_line_MHz": 3.64}, "Ga": {"Vzz_1e21_V_per_m2": 5.47, "asymmetry": 0.91, "Vzz_axis": "along c", "isotope": "69Ga", "quadrupole_coupling_size_MHz": 22.6, "highest_NQR_line_MHz": 12.8}}}, "structure": {"cell": {"a": 3.098, "b": 4.01, "c": 4.073}, "sites": [["Ni", "1a", 0, 0, 0], ["Ru", "1g", 0, 0.5, 0.5], ["Zn", "1f", 0.5, 0.5, 0], ["Ga", "1d", 0.5, 0, 0.5]], "relaxed_in": "r²SCAN", "starting_structure": "a calculated one from the Alexandria database"}, "ground_state": {"method": "r²SCAN", "program": "our DFT code", "energy_above_hull_meV_per_atom": 8, "magnetic_order": "none"}, "notes_on_the_results": {"notes": ["By Löwdin's projections, Ga's p orbital along the axis of Vzz holds 0.88 electrons, and the two across it 0.84 each on average. These counts move charge from anions to cations, so they compare only between sites with like neighbours, and to about 0.03 electron. In our tests an imbalance of under 0.2 electron followed the gradient poorly.", "At Ni, Ru and Zn, a coarser mesh of k-points may change the gradient by up to a quarter, or by 0.04 × 10²¹ V/m² where it is small.", "Where the asymmetry is near 1, Vzz's sign and axis say little."]}, "run_times": {"this_property": ["Our DFT code, r²SCAN single point with electric field gradients, 2 runs (4 atoms): 15 s (7,448 k-points) and 35 s (19,760 k-points) on 16 vCPUs (AMD EPYC).", "Our DFT code, r²SCAN single point (4 atoms, 4,224 k-points): 42 s on 4 vCPUs (AMD EPYC).", "Together these used 16 vCPU-minutes."]}}